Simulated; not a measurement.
{"formula": "Ca3Ni2Ge2", "space_group": "Pbcm", "property": "plasma frequency and Fermi velocity", "method": {"name": "r²SCAN", "program": "The DFT code and BoltzTraP2 26.3.1", "known_error": "In our tests on 28 metals, its plasma frequencies missed the measured ones by 13% in the median and were mostly too high, most of all in the magnets Fe and FeSn, at 1.7 and 2.6 times the measured."}, "notes": ["BoltzTraP2 interpolated the bands from 8568 irreducible k-points. The sums over the Fermi surface are at 300 K, without spin–orbit coupling. The plasma frequency is Drude's, unscreened. All electrons are taken to have one mean free path λ, which isn't calculated. Correlations that make electrons heavier are left out."], "values": {"plasma_frequency_eV": 2.18, "rms_fermi_velocity_1e5_m_per_s": 3.17, "resistivity_times_mean_free_path_1e-16_ohm_m2": 35.0, "lowest_plasma_frequency_eV": 0.88, "highest_plasma_frequency_eV": 3.19, "resistivity_times_mean_free_path_along_best_axis_1e-16_ohm_m2": 18.2, "resistivity_times_mean_free_path_along_worst_axis_1e-16_ohm_m2": 147}, "structure": {"cell": {"a": 5.575, "b": 7.974, "c": 12.819}, "sites": [["Ca", "4d", 0.1503, 0.2406, 0.25], ["Ca", "8e", 0.3658, 0.6138, 0.6034], ["Ni", "8e", 0.1158, 0.5238, 0.0834], ["Ge", "4c", 0.1097, 0.25, 0], ["Ge", "4d", 0.3236, 0.5878, 0.25]], "relaxed_in": "r²SCAN", "starting_structure": "a calculated one from the Alexandria database"}, "ground_state": {"method": "r²SCAN", "program": "dft", "energy_above_hull_meV_per_atom": 2, "magnetic_order": "none"}, "notes_on_the_results": {"notes": ["The plasma frequency is 3.19 eV along b, 1.83 along c and 0.88 along a, with a root mean square of 2.18. On their own k-mesh, these sums have 0.37 states per eV and atom at the Fermi level.", "The resistivity times λ is 18.2 × 10⁻¹⁶ Ω m² along b, 42.0 along c and 147 along a, with a harmonic mean of 35.0."]}, "run_times": {"this_property": ["r²SCAN single point with band energies, 30 runs (28 atoms, 105 k-points): from 39 s (bands at 32 k-points) to 5.4 min (bands at 320 k-points) on 16 vCPUs, summing to 90 min.", "BoltzTraP2, band interpolation and Boltzmann transport, 6 runs (28 atoms, 8 bands): from 3 s (32 irreducible k-points) to 74 s (3,060 irreducible k-points) on 4 vCPUs (AMD EPYC), summing to 97 s.", "BoltzTraP2, band interpolation and Boltzmann transport (28 atoms, 8 bands, 8,568 irreducible k-points): 4.0 min on 32 vCPUs (AMD EPYC).", "Together these used 26 vCPU-hours."]}}